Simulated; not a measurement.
{"formula": "Cu4PtO5", "space_group": "P2/m", "property": "magnetic ordering temperature, exchange couplings and magnons", "method": {"name": "r²SCAN linear response, with a classical Monte Carlo", "program": "The DFT code and UppASD 6.0.2"}, "notes": ["These values belong to the calculated collinear order, which may well not be the real one, and another order would have others.", "The spins are turned slightly, with all the electrons free to relax, and the energy is mapped on E = −Σ J e·e over pairs of unit vectors, so a positive J favours parallel spins.", "The response leaves out the U with which the crystal was relaxed.", "The model leaves out anisotropy, which can hold a collinear order against a small gain.", "The Curie–Weiss temperature is much rougher than an ordering temperature, and can have the wrong sign where couplings compete.", "A coupling's neighbours are the number of such pairs that an atom of its first site has, on average.", "With the same couplings, quantum spins S would have mean-field and Curie–Weiss temperatures (S + 1)/S times as large as these classical ones.", "An element's sites are numbered as they come in the structure.", "The values leave out spin–orbit coupling.", "The remaining notes are on the crystal's structure and ground state.", "In our tests on ten oxides and oxychlorides of divalent Cu, the gap in r²SCAN with a U missed measured ones by 0.4 eV on average, and was from 1.0 too narrow to 0.4 too wide.", "r²SCAN+U can choose the wrong magnetic order, or give one to a crystal that really has none.", "Where Cu is beyond divalent, the gap and the moments can be false: r²SCAN with a U gave both to LaCuO₃, whose films are paramagnetic metals (Wang et al., arXiv:2504.07369, 2025)."], "caution": "Some of these results are doubtful; see the notes after them.", "values": {"curie_temperature_K": null, "mean_field_temperature_K": null, "curie_weiss_temperature_K": -132, "model_keeps_the_order": false, "magnon_bandwidth_meV": null, "mean_spins_with_what_they_induce_μB": {"Cu1": 0.85, "Cu2": 0.87, "Cu3": 0.8, "Cu4": 0.83, "Cu5": 0.88}, "chief_couplings": [{"pair": "Cu2–Cu5", "distance_Å": 2.87, "neighbours": 1, "spins": "opposed", "J_meV": 3.3}, {"pair": "Cu2–Cu5", "distance_Å": 2.87, "neighbours": 1, "spins": "parallel", "J_meV": 0.5}, {"pair": "Cu2–Cu5", "distance_Å": 3.01, "neighbours": 1, "spins": "opposed", "J_meV": -3.2}, {"pair": "Cu2–Cu5", "distance_Å": 3.01, "neighbours": 1, "spins": "parallel", "J_meV": 2.5}, {"pair": "Cu1–Cu4", "distance_Å": 2.88, "neighbours": 2, "spins": "half opposed", "J_meV": 1.8}, {"pair": "Cu1–Cu4", "distance_Å": 2.88, "neighbours": 1, "spins": "opposed", "J_meV": -0.9}, {"pair": "Cu1–Cu4", "distance_Å": 2.88, "neighbours": 1, "spins": "parallel", "J_meV": 0.9}, {"pair": "Cu3–Cu4", "distance_Å": 2.94, "neighbours": 1, "spins": "opposed", "J_meV": -7.3}, {"pair": "Cu3–Cu4", "distance_Å": 3.01, "neighbours": 1, "spins": "opposed", "J_meV": -0.6}, {"pair": "Cu3–Cu3", "distance_Å": 2.99, "neighbours": 1, "spins": "opposed", "J_meV": -26.6}, {"pair": "Cu1–Cu5", "distance_Å": 3.3, "neighbours": 2, "spins": "parallel", "J_meV": -4.2}, {"pair": "Cu1–Cu5", "distance_Å": 3.3, "neighbours": 2, "spins": "opposed", "J_meV": -2.5}, {"pair": "Cu1–Cu2", "distance_Å": 3.35, "neighbours": 4, "spins": "opposed", "J_meV": -3.9}, {"pair": "Cu4–Cu5", "distance_Å": 3.41, "neighbours": 1, "spins": "opposed", "J_meV": -5.4}, {"pair": "Cu4–Cu5", "distance_Å": 3.41, "neighbours": 1, "spins": "opposed", "J_meV": -3.8}, {"pair": "Cu5–Cu5", "distance_Å": 5.19, "neighbours": 2, "spins": "parallel", "J_meV": -8.6}, {"pair": "Cu2–Cu2", "distance_Å": 5.19, "neighbours": 2, "spins": "parallel", "J_meV": -9.4}]}, "structure": {"cell": {"a": 4.232, "b": 5.186, "c": 10.436, "beta": 100.76}, "sites": [["Cu", "1a", 0, 0, 0], ["Cu", "1e", 0.5, 0.5, 0], ["Cu", "2m", 0.1968, 0, 0.3949], ["Cu", "2m", 0.4098, 0, 0.8089], ["Cu", "2n", 0.0696, 0.5, 0.1993], ["Pt", "2n", 0.3091, 0.5, 0.6064], ["O", "2k", 0, 0.245, 0.5], ["O", "4o", 0.2068, 0.2492, 0.9047], ["O", "4o", 0.385, 0.2476, 0.2898]], "relaxed_in": "r²SCAN+U (U = 3 eV on Cu)", "starting_structure": "a calculated one from the Materials Project"}, "ground_state": {"method": "r²SCAN+U", "program": "dft", "energy_above_hull_meV_per_atom": 15, "magnetic_order": "ferrimagnetic"}, "notes_on_the_results": {"notes": ["In this calculation it is an insulator, with a gap of 0.30 eV. That is judged on a k-mesh, between whose points so narrow a gap may close.", "All of one atom's couplings add up to: Cu1 +9.51, Cu2 −0.09, Cu3 +46.6, Cu4 +28.6, Cu5 +7.98 meV. In such a sum each counts as positive where it favours this order. The model fades them out between 7 and 14 Å, and each sum is of the faded ones, though the chief couplings are given whole. Couplings that aren't listed change these sums markedly. Pairs that the crystal's symmetry relates have different couplings in this order, which no Heisenberg model on a rigid lattice would give. One cause may be that the order strains the cell, so that the pairs' lengths differ from those listed by up to 0.02 Å. The couplings are therefore averaged, and then add up to: Cu1 +7.45, Cu2 −1.13, Cu3 +46.7, Cu4 +28.2, Cu5 +6.73 meV. In the model, parallel spins lie 28 meV per spin above this order, with the structure held.", "Cooled in UppASD, the model ends in a spiral or canted state, 4.2 meV per spin below this order. That gain is 28.2% of the cooled state's energy. In that state the Cu5–Cu5 pairs at 5.19 Å that are parallel in this order have a mean cosine of −1.00, and the Cu2–Cu2 pairs at 5.19 Å that are parallel in this order have a mean cosine of −1.00. That is for the averaged couplings. With those that were calculated, a small turn lowers this order's energy markedly, so a canted state or another order may lie lower.", "In a classical Monte Carlo (UppASD) the cooled state orders at 80 K, against 163 K in mean field. Since that state isn't the collinear order that was calculated, neither of its temperatures is given as a value. Couplings from small turns may not hold so far from the calculated order, so they suggest only that turning some spins would lower it.", "The response is on a k-mesh of 140 points, with a smearing of 0.05 eV.", "On Cu, r²SCAN's magnons are probably too high, as Sr₂CuO₂Cl₂'s are by nearly half.", "The remaining notes are on the crystal's structure and ground state.", "Its opposed Cu moments are equal, as in an antiferromagnet, and it counts as ferrimagnetic only because no symmetry relates their sites.", "In its magnetic order, a distortion shifts atoms by up to 0.01 Å, which is averaged out in the structure that is given."]}, "run_times": {"this_property": ["r²SCAN single point (20 atoms, 60 k-points, spin-polarised, light settings): 70 s on 4 vCPUs (AMD EPYC).", "r²SCAN single point with exchange couplings (20 atoms, 140 k-points, spin-polarised): 6.6 min on 16 vCPUs (Intel Xeon).", "UppASD, classical Heisenberg Monte Carlo temperature scan with the model's ground state (8 spins and 1,704 couplings per cell, supercells of some thousands of spins): 7.9 min on 2 vCPUs (AMD EPYC).", "Together these used 2.1 vCPU-hours."]}}